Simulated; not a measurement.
{"formula": "La4Sb3", "space_group": "I-43d", "property": "surface energy and work function", "of": {"face": "(2 1 1)", "terminations": ["half a plane of La, with La at 0.56 Å and Sb at 1.05 Å beneath it as cut", "half a plane of La, with La at 0.30 Å and Sb at 1.41 Å beneath it as cut"]}, "method": {"name": "r²SCAN+rVV10 on a slab", "program": "dft", "known_error": "In our r²SCAN tests, work functions were 0.2 eV too low on average and up to 0.7 (37 faces of 16 crystals), and five elements' mean surface energies within 21% of measurement; compounds' are untested."}, "notes": ["The surface stress is rough: in our test on one face of a metal, it went from 0.8 to 1.9 N/m with the mesh and the thickness.", "The cut leaves half of one plane on each side, and a face that ends in a whole plane can have very different values.", "The cut breaks 17.4 La–Sb (3.22 to 3.48 Å) and 7.9 La–La (3.73 Å) bonds per nm², for the two new faces together.", "The slab's two sides differ, so its energy and stress are their means, and any pair of numbers is in the order of the terminations.", "The slab is bare and stoichiometric. A learned potential (PET-OMat) chose its cut and starting positions, from which r²SCAN+rVV10 relaxed it, with its middle held. A reconstruction may have been missed, and no other thickness was tried.", "The values leave out spin–orbit coupling."], "values": {"mean_surface_energy_J_per_m2": 1.06, "work_function_eV": [2.64, 2.48], "mean_tensile_surface_stress_averaged_over_directions_N_per_m": 0.4, "outer_atoms_move_out_from_slab_middle_A": [{"La": -0.28}, {"La": -0.31}]}, "structure": {"cell": {"a": 9.675}, "sites": [["La", "16c", 0.0708, 0.0708, 0.0708], ["Sb", "12a", 0.375, 0, 0.25]], "relaxed_in": "r²SCAN+rVV10", "starting_structure": "a measured one from the Crystallography Open Database", "slab": {"atoms": 84, "thickness_A": 11.8, "surface_cell": {"a": 8.38, "b": 27.36, "gamma": 90.0}}}, "ground_state": {"method": "r²SCAN+rVV10", "program": "dft", "energy_above_hull_meV_per_atom": 0, "magnetic_order": "none"}, "notes_on_the_results": {"notes": ["Another cut of this face gives 1.03 J/m², as the mean of its two sides."]}, "run_times": {"this_property": ["The learned potential PET-OMat, first guess at the structure, which DFT may not use (14 atoms): 6 s on 4 vCPUs (AMD EPYC).", "The learned potential PET-OMat, screening and relaxations of candidate slabs, 3 runs (at most 112 atoms): from 54 s (1 face) to 4.0 min (8 faces) on 16 vCPUs, summing to 6.2 min.", "r²SCAN+rVV10 relaxation in a fixed cell, 6 runs (cell with vacuum): from 1.9 min (28 atoms, 25 k-points, 5 steps) to 11 min (56 atoms, 15 k-points, 5 steps) on 16 vCPUs (AMD EPYC), summing to 28 min.", "r²SCAN+rVV10 relaxation in a fixed cell (84 atoms, 10 k-points, cell with vacuum, 5 steps): 9.9 min on 32 vCPUs (AMD EPYC).", "r²SCAN+rVV10 single point, 12 runs: from 87 s (14 atoms, 476 k-points) to 11 min (84 atoms, 14 k-points, cell with vacuum) on 16 vCPUs (AMD EPYC), summing to 46 min.", "Together these used 27 vCPU-hours.", "These runs were for 7 cuts of its faces together."]}}